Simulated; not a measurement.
{"fragment": "CH2CH2OH", "formula": "C2H5O", "covered_by": "F*, 12 in the cell, or 11.8 a nm²", "face": "Ru(0001)", "about": "Part of a network of reactions for the thermal atomic layer deposition of Ru on itself. The slab was cut from the crystal at rev-vdW-DF2's lattice (a = 2.711, c = 4.276 Å), and is 6.4 Å thick, with its lowest 50% of atoms held. In rev-vdW-DF2's tests of this slab with Cl, CO and an adatom, a finer k-mesh than the energies' moved an energy of adsorption by up to 0.01 eV (0.5%), a wider cell (where the site was the same) by 0.01 eV (0.6%), and more held layers by 0.07 eV (3.3%), where the percentages are of those energies' mean size.", "method": "Plane-wave PAW DFT in our DFT code. rev-vdW-DF2 made the structures and vibrations, from starts that learned potentials proposed, and r²SCAN+rVV10, optB88-vdW and RPBE are single points on those structures. optB88-vdW is close kin to rev-vdW-DF2, so their agreement shows little. RPBE has no dispersion, so it binds large fragments too weakly, to the slab and to each other. A star marks what is adsorbed. Energies are electronic, with no zero-point energy unless they say so. PET-MAD ran with D3 dispersion. The slab is Ru64, with its lowest 32 atoms held, in a cell of 1.02 nm² by 22.5 Å, with a dipole correction. Its k-mesh is 2×2 shifted for structures and 3×3 shifted for energies, which are extrapolated from a Gaussian smearing of 0.2 eV. Each energy had a search for lower electronic states. rev-vdW-DF2's also tested for a magnet, and the other methods have spin only where it found one. In a bond or a structure the slab's atoms are marked (s) and the layer's (l), and z is from the slab's highest atom under the layer alone. Atoms count as bonded within 1.22 times the sum of their covalent radii plus 0.1 Å, and hollows of different stacking aren't told apart. Wavenumbers are with the slab held still, so by the reduced mass the stretch of a bond to one of its atoms is too low, by up to about half where that atom is much the lighter. The layer is held still too, so the stretch of a heavy atom's bond to one of its light atoms can be several times too low. The layer's copies are spectators, and whatever the equation names is added to them. Every structure has that same count, which stay whole on the slab but are arranged anew, and its energy is taken against the layer alone, as its own search arranged it, which needn't be the lowest way. What is added can squeeze the spectators into the rest of a small cell, which can cost more than on a wide face at this coverage. Only a metal atom that is added, bare or in a complex, may bond to spectators, and not if one of its ligands is their like. Any other bond to one counts as another species, and so as another step. Whether such a layer would form, or last at a process's temperature, isn't tested here.", "the_layer_alone_in_rev-vdW-DF2": {"copies_by_their_bonds": {"F to 3 Ru": 8, "F to 1 Ru": 4}}, "known_errors": ["Against 9 binding energies of H, O and small molecules on Ru, Rh and Ir, derived from measurements, the mean absolute error was 0.33 eV (29% of the mean size) in rev-vdW-DF2, 0.49 (43%) in r²SCAN+rVV10, 0.33 (29%) in optB88-vdW and 0.29 (25%) in RPBE. In rev-vdW-DF2, all of them were too strong. RPBE's error is mostly that of NH₃ and two alkanes, which it binds too weakly or not at all. In rev-vdW-DF2, 7 differences between them of over 0.2 eV (0.61 on average) were 25% off, and 100% had the right sign. So rev-vdW-DF2 missed our pass mark (0.2 eV and 25%, with differences under 50% off and 85% right in sign). Trends between faces are barely tested. No measured case had a halogen, a precursor or a large ligand, or was on Mo or a compound.", "That check is of clean faces. Among spectators only two values were checked, water's binding among O on Ru and CO's barrier to burning among O on Rh (with 0.44 of a layer, against the measured 0.5), and the mean absolute error was 0.18 eV (20% of the mean size) in rev-vdW-DF2, 0.33 (37%) in r²SCAN+rVV10, 0.18 (21%) in optB88-vdW and 0.27 (30%) in RPBE. These are too few for a pass.", "A lower arrangement may exist. A fragment that is no step's reactant has seldom had such a start.", "Of 161 random states and tops on covered faces, a search twice as long from another seed found one lower by over 0.1 eV for 29 (18%), by 1.12 eV at most, and only a higher one for 25. It found one for 1 of the 2 that had none.", "In 14 random cases with no spin in the narrower cells, VASP's r²SCAN+rVV10 gave the saddles' heights over their two ends within 0.008 eV of this program's on average (1.0% of their mean size), and 0.04 eV at worst."], "search": "The learned potential PET-MAD relaxed 72 starts, and then 32 changes to the lowest. Some were set aside, as it bonded to a spectator (21 starts); it broke up (2 starts). Another learned potential relaxed the lowest again. DFT relaxed 4 of the proposed structures.", "reaction": "2 CH4(g) + H2O(g) → CH2CH2OH* + 2.5 H2(g)", "its_energy_eV": {"covered": {"rev-vdW-DF2": 1.63, "r²SCAN+rVV10": 1.59, "optB88-vdW": 1.58, "RPBE": 3.52, "range": "1.94 eV, 93% of their mean size (0.05 eV without RPBE)", "signs": "agree"}, "clean": {"rev-vdW-DF2": 1.19, "r²SCAN+rVV10": 1.17, "optB88-vdW": 1.22, "RPBE": 2.5}}, "rise_from_the_clean_face_eV": {"rev-vdW-DF2": 0.44, "r²SCAN+rVV10": 0.42, "optB88-vdW": 0.37, "RPBE": 1.01, "range": "0.64 eV, 114% of their mean size (0.07 eV without RPBE)", "signs": "agree"}, "in_rev-vdW-DF2": {"bonded": "C to 1 Ru; O to 1 Ru", "bonded_on_the_clean_face": "C to 2 Ru; H to 1 Ru; O to 1 Ru", "bonds_to_the_slab_Å": {"C1–Ru(s)": [2.15], "O7–Ru(s)": [2.08]}, "own_bonds_Å": {"C1–H2": 1.1, "C1–H3": 1.1, "C1–C4": 1.51, "C4–H5": 1.1, "C4–H6": 1.1, "C4–O7": 1.46, "O7–H8": 1.0}, "bader_charge_e": 0.12, "bader_charges_e": {"C1": -0.2, "H2": 0.09, "H3": 0.06, "C4": 0.43, "H5": 0.06, "H6": 0.08, "O7": -1.04, "H8": 0.64}, "work_function_eV": {"the_layer_alone": 7.5, "with_it": 6.66}, "wavenumbers_cm-1": "158 186 235 265 350 392 481 637 670 866 913 1005 1073 1134 1206 1293 1335 1349 1443 2948 2958 3017 3037 3140", "to_the_nearest_spectators_Å": ["H8–F(l) 1.67", "H2–F(l) 2.18", "H2–F(l) 2.20"], "structure_Å": "C1 0.00 0.00 2.10; H2 -1.05 -0.22 2.34; H3 0.24 1.02 2.45; C4 0.92 -1.00 2.76; H5 0.57 -1.24 3.78; H6 1.96 -0.64 2.83; O7 0.99 -2.26 2.03; H8 0.33 -2.95 2.31; Ru(s) -0.16 0.07 -0.03; Ru(s) 1.11 -2.23 -0.05; F(l) -0.26 -4.47 1.90; F(l) -2.41 1.34 1.67; F(l) -1.77 -2.24 1.88"}, "run_times": ["a search for a fragment's layers with the learned potential PET-MAD (88 atoms): 1,569 s on 16 vCPUs (AMD EPYC).", "anneals by molecular dynamics, and relaxations with a learned potential, and not DFT (76 atoms): 120 s on one shared H100.", "relaxations with a learned potential, and not DFT, 2 runs (76 to 84 atoms): 1 to 2 s each on one shared H100.", "rev-vdW-DF2 relaxation of a slab in our DFT code, 8 runs (76 to 84 atoms): 44 to 126 s each on 16 vCPUs (AMD EPYC, Intel Xeon).", "rev-vdW-DF2 single point on a slab in our DFT code, with a search for lower electronic states, 3 runs (76 to 84 atoms): 32 to 474 s each on 16 vCPUs (AMD EPYC, Intel Xeon).", "a search for a fragment's poses with the learned potential PET-MAD (72 atoms): 469 s on 16 vCPUs (AMD EPYC).", "a search for a fragment's poses among spectators with the learned potential PET-MAD (84 atoms): 402 s on 16 vCPUs (AMD EPYC).", "r²SCAN+rVV10 single point on a slab in our DFT code, with a search for lower electronic states, 2 runs (76 to 84 atoms): 122 to 189 s each on 16 vCPUs (AMD EPYC).", "optB88-vdW single point on a slab in our DFT code, with a search for lower electronic states, 2 runs (76 to 84 atoms): 39 to 81 s each on 16 vCPUs (AMD EPYC).", "RPBE single point on a slab in our DFT code, with a search for lower electronic states, 2 runs (76 to 84 atoms): 35 to 51 s each on 16 vCPUs (AMD EPYC, Intel Xeon).", "rev-vdW-DF2 force constants of an adsorbate by finite differences in our DFT code, 2 runs (84 atoms): 378 to 764 s each on 16 vCPUs (AMD EPYC, Intel Xeon)."]}